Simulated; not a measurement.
{"material": "amorphous Si₁₇Sb₁₄Te₆₉", "family": "chalcogenide glasses", "design": {"Ge": 0, "As": 0, "Sb": 14, "Si": 17, "Ga": 0, "chalcogens": {"Te": 100}}, "nominal_atomic_percent": {"Si": 17, "Sb": 14, "Te": 69.0}, "method": "One small cell of this glass, which a learned potential quenched from the melt. r²SCAN-D3 in the DFT code relaxed the atoms without spin, in a cell whose volume the potential had set, and HSE06 was run on the result. A gap lies between a cell's highest filled and lowest empty levels at Γ. The gap without tail states leaves about four orbitals per hundred atoms out of each band. The formation energy is from the elements' crystals, with no correction. The quench is many orders of magnitude faster than any real melt's, and the glass has no hydrogen or pores, so a deposited film may be denser or lighter. This composition may crystallise or unmix when it is really melted. In tests r²SCAN-D3 lowered the potential's resting cells by 20 to 75 meV/atom, so the potential's structures are approximate. No glass with Sb and without Ge was compared with measurements. In such selenides this potential has given Sb four Se at 2.72 Å, where measured Ge–Ga–Sb–Se glasses have three at 2.58 Å, so this network may be its artefact.", "check_against_measurements": "None of these values has been checked against measurements.", "atoms_in_the_cell": {"Sb": 12, "Si": 14, "Te": 57}, "shows_crystalline_order": false, "formation_energy_ev_per_atom": 0.022, "r2scan_gap_ev": 0.371, "r2scan_gap_without_tail_states_ev": 1.162, "hse06_gap_ev": 0.62, "hse06_gap_without_tail_states_ev": 1.508, "relaxation": {"converged": true, "steps": 21, "energy_change_ev": -2.401, "largest_force_left_ev_per_angstrom": 0.047}, "structure_from_the_learned_potential": {"cubic_cell_side_angstrom": 14.43, "positions_angstrom": {"Sb": [[11.734, 0.628, 4.498], [4.058, 1.764, 0.278], [10.217, 8.918, 13.21], [10.541, 4.267, 13.74], [0.616, 9.592, 1.585], [12.876, 12.619, 9.111], [1.827, 9.879, 7.68], [6.934, 13.968, 9.769], [1.882, 0.859, 4.859], [6.657, 5.198, 13.537], [1.694, 11.296, 11.596], [4.465, 11.891, 3.833]], "Si": [[12.245, 12.374, 12.951], [6.4, 2.604, 7.937], [0.464, 3.579, 10.771], [4.062, 11.745, 14.368], [7.802, 10.589, 9.436], [7.967, 7.544, 10.485], [11.33, 8.224, 3.224], [6.251, 5.469, 6.576], [7.881, 1.013, 2.827], [13.583, 2.645, 7.248], [14.085, 2.547, 14.385], [3.54, 8.171, 4.518], [14.017, 0.686, 12.941], [8.787, 7.793, 0.745]], "Te": [[4.886, 3.418, 6.079], [3.028, 13.222, 1.724], [6.522, 11.454, 0.487], [3.704, 6.634, 2.537], [5.02, 2.0, 9.919], [10.35, 11.63, 14.382], [5.734, 2.348, 2.516], [12.29, 6.573, 1.475], [13.732, 8.757, 8.333], [6.007, 6.012, 10.859], [11.761, 0.895, 7.327], [9.133, 9.34, 2.703], [11.908, 2.487, 1.203], [5.777, 11.721, 8.467], [7.227, 9.645, 11.752], [2.494, 6.816, 6.409], [1.257, 1.19, 11.127], [2.506, 4.822, 9.957], [1.413, 7.12, 11.06], [0.971, 6.828, 2.054], [7.751, 0.6, 7.306], [8.289, 2.899, 12.716], [10.139, 6.573, 11.315], [12.993, 8.417, 13.797], [6.826, 14.023, 13.754], [1.437, 1.677, 7.565], [9.476, 12.398, 9.873], [8.503, 8.51, 8.2], [9.129, 0.412, 0.713], [11.736, 0.239, 11.935], [4.877, 7.064, 7.996], [1.347, 12.514, 8.882], [6.329, 8.019, 0.279], [14.327, 13.375, 4.519], [8.096, 4.506, 8.006], [2.057, 10.236, 4.195], [7.638, 13.16, 3.931], [3.945, 12.944, 12.153], [3.846, 13.571, 5.974], [1.557, 2.489, 1.609], [5.835, 9.078, 5.015], [14.192, 4.656, 12.98], [10.911, 6.887, 5.326], [12.796, 10.588, 11.214], [3.156, 9.17, 10.171], [9.108, 5.395, 1.56], [13.549, 3.69, 4.929], [12.842, 10.175, 3.526], [3.982, 4.409, 13.659], [13.611, 6.399, 5.707], [7.111, 6.578, 4.503], [10.274, 12.61, 4.672], [14.373, 12.957, 14.266], [12.972, 4.152, 9.201], [12.316, 10.769, 7.054], [2.956, 9.509, 14.045], [9.312, 2.492, 4.242]]}}, "structure_relaxed_by_dft": {"cubic_cell_side_angstrom": 14.43, "positions_angstrom": {"Sb": [[11.711, 0.804, 4.346], [3.98, 2.113, 0.151], [10.217, 9.216, 12.957], [10.0, 3.992, 12.863], [0.577, 9.396, 1.853], [12.901, 12.534, 9.195], [1.982, 9.945, 7.741], [6.81, 13.804, 10.027], [1.734, 1.032, 5.054], [6.352, 5.132, 13.315], [1.858, 11.32, 11.874], [5.14, 12.44, 3.67]], "Si": [[12.451, 12.268, 13.126], [6.437, 2.292, 7.901], [0.281, 3.519, 11.062], [4.4, 12.12, 14.421], [7.873, 10.539, 9.475], [7.785, 7.448, 10.609], [11.306, 7.923, 3.36], [6.122, 5.085, 6.424], [7.949, 1.884, 2.486], [13.523, 2.184, 7.677], [14.101, 2.488, 0.366], [3.667, 8.076, 4.054], [14.161, 0.707, 13.269], [8.767, 7.986, 0.402]], "Te": [[5.119, 2.856, 5.802], [3.439, 13.628, 1.826], [6.853, 11.953, 0.544], [3.736, 6.789, 1.873], [4.955, 1.679, 9.839], [10.56, 11.56, 0.147], [5.892, 3.286, 1.948], [12.129, 6.287, 1.509], [13.9, 8.719, 8.237], [5.705, 6.102, 10.746], [11.882, 0.283, 7.41], [9.135, 8.996, 2.674], [12.095, 2.673, 1.868], [5.725, 11.527, 8.549], [7.254, 9.67, 11.807], [2.552, 6.389, 5.633], [1.555, 1.384, 11.657], [1.879, 4.951, 9.693], [1.336, 7.223, 11.316], [0.975, 6.634, 2.425], [8.1, 0.428, 7.817], [7.658, 2.844, 11.847], [10.031, 6.342, 11.189], [12.829, 8.226, 13.922], [7.13, 0.071, 13.631], [1.527, 1.657, 7.921], [9.629, 12.264, 9.771], [8.378, 8.339, 8.331], [9.362, 1.03, 0.578], [11.974, 0.138, 12.115], [4.434, 6.532, 7.643], [1.392, 12.492, 8.787], [6.282, 8.044, 0.251], [14.198, 13.612, 4.279], [7.931, 4.344, 7.997], [2.418, 10.277, 3.926], [7.389, 14.418, 4.187], [4.058, 13.206, 12.191], [3.788, 13.617, 5.883], [1.697, 2.631, 1.853], [5.91, 8.794, 4.896], [13.927, 4.546, 13.235], [10.713, 6.7, 5.493], [13.166, 10.397, 11.547], [3.16, 9.081, 10.289], [9.257, 5.488, 0.854], [13.35, 3.403, 5.438], [13.008, 9.66, 3.882], [3.602, 4.648, 13.398], [13.308, 6.12, 6.238], [7.048, 6.316, 4.413], [9.787, 13.029, 3.888], [0.192, 12.897, 14.381], [12.573, 3.299, 9.748], [12.37, 10.687, 7.148], [3.192, 9.905, 14.138], [9.273, 3.167, 4.117]]}}, "run_times": ["a learned potential's quench at 0.5 K/ps in LAMMPS, 4 melts to a run, 4 runs (400 atoms): 5,783 to 5,879 s each on 4 vCPUs (AMD EPYC).", "a learned potential's quench of 6 small cells in LAMMPS (83 atoms): 315 s on 4 vCPUs (AMD EPYC).", "r²SCAN-D3 relaxation, 6 runs (76 to 83 atoms): 145 to 356 s each on 16 vCPUs (AMD EPYC).", "r²SCAN-D3 single point, 6 runs (76 to 83 atoms): 10 to 16 s each on 16 vCPUs (AMD EPYC).", "HSE06 single point, 6 runs (76 to 83 atoms): 30 to 55 s each on 16 vCPUs (AMD EPYC)."]}